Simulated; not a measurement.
{"formula": "Mg4TaNb3N8", "space_group": "R-3m", "property": "Bader charges", "method": {"name": "r²SCAN, with Bader's analysis of the density", "program": "our DFT code", "known_error": "In our tests on over 100 crystals, our DFT code's and VASP's mean charges of an element differed by 0.01 e in the median, and by about 0.3 e at most, in perchlorates, where our DFT code's match a calculation with all the electrons."}, "notes": ["A Bader charge is not an oxidation state: in a salt it's usually smaller, and in an alloy it also counts how the atoms share the space.", "Our own script averages the atoms' charges, and gives any maximum of the density on a bond between two like atoms of a non-metal or metalloid to those atoms.", "Electrons between the atoms, as in an electride, count as an atom's unless the density has a maximum there.", "The values leave out spin–orbit coupling."], "structure": {"cell": {"a": 6.104, "c": 15.495}, "sites": [["Mg", "3a", 0, 0, 0], ["Mg", "9e", 0.5, 0, 0], ["Ta", "3b", 0, 0, 0.5], ["Nb", "9d", 0.5, 0, 0.5], ["N", "6c", 0, 0, 0.2486], ["N", "18h", 0.1649, 0.8351, 0.5811]], "relaxed_in": "r²SCAN", "starting_structure": "a calculated one from the Alexandria database"}, "values": {"mean_charges_e": {"Mg": 1.73, "Ta": 2.33, "Nb": 2.09, "N": -1.94}, "mean_basin_volumes_Å3": {"Mg": 4.6, "Ta": 10.2, "Nb": 10.4, "N": 13.4}}, "ground_state": {"method": "r²SCAN", "program": "our DFT code", "energy_above_hull_meV_per_atom": 105, "magnetic_order": "none"}, "run_times": {"this_property": ["Our DFT code, r²SCAN single point with Bader charges (16 atoms, 11×11×11 k-mesh): 14 s on 16 vCPUs (AMD EPYC)."]}}